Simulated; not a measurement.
{"formula": "Nb2WTe4Se2", "space_group": "R3m", "property": "magnetic ground state among collinear orders", "method": {"name": "r²SCAN+rVV10", "program": "dft", "known_error": "On metals with no moment on V to Ni or in an f shell in our tests, it told rightly whether a magnet has a net moment or is an antiferromagnet in 4 of 7, gave moments to 7 of 18 that have no magnetic order, and made weak magnets' moments several times too large. Its competing phases and elements may have used any of our builds. Put on one zero, their energies agreed within 0.13 meV per atom in nine of ten, but about one magnetic run in fifty ended in another state."}, "notes": ["The moments are spins alone, and a site's is that within a sphere whose radius is about 0.4 of its atom's shortest bond.", "A label such as Nb2 counts that element's sites, in the structure's order.", "The values with spin–orbit coupling rest on a further run, with no atom moved and the spins started along c. All the others leave it out.", "The polarisation is averaged over about 0.1 eV.", "r²SCAN+rVV10 can give a metal moments that are too large, or that the real one lacks, and can choose the wrong order."], "caution": "Some of these results are doubtful; see the notes after them.", "structure": {"cell": {"a": 3.541, "c": 62.247}, "sites": [["Nb", "3a", 0, 0, 0], ["Nb", "3a", 0, 0, 0.2177], ["W", "3a", 0, 0, 0.4427], ["Te", "3a", 0, 0, 0.3031], ["Te", "3a", 0, 0, 0.3637], ["Te", "3a", 0, 0, 0.854], ["Te", "3a", 0, 0, 0.9146], ["Se", "3a", 0, 0, 0.0838], ["Se", "3a", 0, 0, 0.1348]], "relaxed_in": "r²SCAN+rVV10", "starting_structure": "a calculated one from the Alexandria database"}, "values": {"magnetic_order": "ferrimagnetic", "kind_of_order_is_decided_in_this_method": false, "net_moment_μB_per_formula_unit": 0.01, "magnetisation_T": 0.0, "site_moments_μB": {"Nb2": -0.52, "Nb1": 0.52}, "spin_polarisation_at_fermi_level_percent": 1, "with_spin_orbit": {"sizes_of_spin_moments_μB": {"Nb": 0.43}}, "without_it_on_the_same_k_points": {"sizes_of_spin_moments_μB": {"Nb": 0.43}}, "list_of_orders_from_another_structure_or_filling": [{"order": "the ground state's order (spins opposed in none of the Nb2–Nb2 pairs at 3.55 Å, all of the Nb1–Nb2 pairs at 7.51 Å and all at 13.74 Å)", "energy_meV_per_magnetic_atom": -1.4}, {"order": "spins opposed in none of the Nb2–Nb2 pairs at 3.55 Å, all of the Nb1–Nb2 pairs at 7.51 Å and none at 13.74 Å", "energy_meV_per_magnetic_atom": -1.2}, {"order": "spins opposed in none of the Nb2–Nb2 pairs at 3.55 Å, none of the Nb1–Nb2 pairs at 7.51 Å and all at 13.74 Å", "energy_meV_per_magnetic_atom": -0.4}, {"order": "parallel spins", "energy_meV_per_magnetic_atom": 0}]}, "ground_state": {"method": "r²SCAN+rVV10", "program": "dft", "energy_above_hull_meV_per_atom": 80}, "notes_on_the_results": {"notes": ["By their coarse meshes of k-points, the list's energies can be several meV off.", "The runs in the list of orders had another structure, spin state or filling of the orbitals than the ground state, so their energies don't measure the coupling of its spins.", "The crystal's relaxation began in space group P3m1 with 9 atoms in the primitive cell, and didn't keep that symmetry.", "The magnetic order is undecided, since the lowest states are too close to rank with confidence. One of them has a net moment of 1.7 μB per formula unit, and the values are for another. Its opposed Nb moments are equal, as in an antiferromagnet, and it counts as ferrimagnetic only because no symmetry relates their sites. Spins are parallel out to 7.08 Å, and opposed in all of the Nb1–Nb2 pairs at 7.48 Å and in all at 8.28 Å.", "This is the lowest state found from 26 collinear starts. The list's distances and energies, per Nb, are from rougher runs with fewer k-points, on one structure from earlier in the search, far from the final one. With the two compared states relaxed and with the full k-points, this state lies 1.9 meV per Nb below parallel spins. The list leaves out further states, from +0.5 up.", "Parallel spins gain 49 meV per Nb by a distortion that changes the crystal's symmetry, to which an opposed order led, and the comparison allows for that."]}}